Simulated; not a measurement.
{"formula": "Sr2Zn2As3", "space_group": "C2/m", "property": "elastic stiffness", "method": {"name": "r²SCAN, from the stresses under strains of about 1% with the atoms relaxed, at 0 K", "program": "dft", "known_error": "In our tests of r²SCAN on semiconductors and insulators without moments, the bulk modulus was typically 6% from the measured one (167 crystals), and the shear modulus 4%, mostly too high (57)."}, "notes": ["The constants are the independent ones, in Voigt's notation, with x along a and y in the plane of a and b.", "The first three moduli are a polycrystal's, as Hill's means of Reuss's and Voigt's bounds, and they give the sound speeds and the Debye temperature. The hydrostatic bulk modulus is a single crystal's, in the limit of zero pressure. The minimum conductivity is Cahill's estimate of what vibrations alone would carry in the same solid fully disordered, at high temperature, and isn't the crystal's.", "An elastically stable crystal can still have unstable vibrations."], "caution": "The crystal's structure or ground state is in some doubt; see the notes after the results.", "values": {"bulk_modulus_GPa": 54.8, "shear_modulus_GPa": 36.8, "young_modulus_GPa": 90.3, "poisson_ratio": 0.23, "elastically_stable": true, "elastic_constants_GPa": {"C11": 109, "C12": 23.9, "C13": 28.1, "C22": 113, "C23": 36.0, "C33": 97.1, "C44": 43.2, "C55": 38.2, "C66": 29.2, "C15": -6.7, "C25": 3.2, "C35": -6.0, "C46": -3.1}, "density_g_per_cm3": 5.25, "hydrostatic_bulk_modulus_GPa": 54.5, "bulk_modulus_bounds_GPa": [54.5, 55.0], "shear_modulus_bounds_GPa": [36.2, 37.5], "universal_anisotropy_index": 0.2, "bulk_over_shear_modulus": 1.49, "young_moduli_along_x_y_z_GPa": [98.0, 97.2, 80.8], "linear_compressibilities_along_x_y_z_per_TPa": [6.43, 5.34, 6.57], "longitudinal_sound_speed_km_per_s": 4.45, "transverse_sound_speed_km_per_s": 2.65, "mean_sound_speed_km_per_s": 2.93, "debye_temperature_K": 303, "minimum_lattice_thermal_conductivity_W_per_m_K": 0.65}, "structure": {"cell": {"a": 16.28, "b": 4.28, "c": 11.967, "beta": 126.31}, "sites": [["Sr", "4i", 0.1069, 0, 0.4505], ["Sr", "4i", 0.2337, 0, 0.8369], ["Zn", "4i", 0.0879, 0, 0.1493], ["Zn", "4i", 0.4618, 0, 0.187], ["As", "4i", 0.109, 0, 0.9563], ["As", "4i", 0.3498, 0, 0.7059], ["As", "4i", 0.4252, 0, 0.3751]], "relaxed_in": "r²SCAN", "starting_structure": "a measured one from the Crystallography Open Database"}, "ground_state": {"method": "r²SCAN", "program": "dft", "energy_above_hull_meV_per_atom": 0, "magnetic_order": "none"}, "notes_on_the_results": {"notes": ["The remaining notes are on the crystal's structure and ground state.", "In r²SCAN, a gap as narrow as this crystal's is often half the real one, or less."]}, "run_times": {"this_property": ["r²SCAN relaxation in a fixed cell for the elastic constants, 8 runs (14 atoms, 11×11×11 k-mesh): from 4.9 min (5 steps) to 11 min (6 steps) on 16 vCPUs (AMD EPYC), summing to 57 min."]}}